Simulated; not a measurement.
{"formula": "K2CeTa5O15", "space_group": "P4/mbm", "property": "orbital make-up of the electronic states", "method": {"name": "r²SCAN+U (U = 1 eV on Ce), with Löwdin's projections of the states", "program": "dft", "known_error": "We haven't tested it with a U on an f shell, and without a U another choice of orbitals often changes a share by 10 to 60% of itself, and typically moves a centre by 0.1 eV, or by 0.3 for an early metal's d and 0.7 for a metal's p."}, "notes": ["The DFT code projects the states on free atoms' orbitals, made orthogonal by Löwdin's method, and our own script averages over energy, so counts and shares are approximate.", "A shell's centre is the mean energy of the middle 80% of its filled states, over all its element's atoms, and its marks are the means around their 10% and 90% points. Its count includes its share of the bonds, so a formally empty shell has one too.", "What a shell has below the lowest energy that is counted, as in the 2s bands of N, O and F, is left out, so its count can be short.", "Energies are from the valence-band top, and states are counted down to −12 eV, or −17 for K 3p. A shell may have gaps between its marks, so its centre is a mean and needn't be a level. Weight in a distant band can pull a mark far out, and the centre too.", "The U lowers the filled states of the shell that it acts on and raises the empty ones, so these figures depend on its size.", "The shares of the highest filled and the lowest empty state are means over any states that are degenerate with them. Those within 0.3 eV can differ, since a flatter band nearby can outweigh that state.", "The rest of the states lies in shells that aren't named, such as most elements' outer s, or in no orbital, as between the atoms. Most metals' empty p shells aren't projected on, so their neighbours' counts and shares take in part of that weight.", "The d shell of Ce is wide enough to take in part of the neighbours' states, so its weight in the filled states can be too high.", "These states are calculated without spin–orbit coupling, which would split Ce 4f and Ta 5d.", "The remaining notes are on the crystal's structure and ground state.", "In our tests on UO₂, CeO₂ and CeF₃, the gap in r²SCAN+U was about 1 to 3 eV too narrow (against the measured gaps in Chen and Kaltsoyannis, J. Phys. Chem. C 126, 11426, 2022; Lukens et al., Chemical Science, 2023; and Itoh et al., Journal of Luminescence, 2009).", "r²SCAN+U can choose the wrong magnetic order, or give one to a crystal that really has none."], "caution": "The crystal's structure or ground state is in some doubt; see the notes after the results.", "values": {"filled_shells": {"K 3p": {"electrons_per_atom": 6.0, "centre_eV": -13.38, "lower_mark_eV": -13.4, "upper_mark_eV": -13.3}, "Ce 5d": {"electrons_per_atom": 1.1, "centre_eV": -4.65, "lower_mark_eV": -6.7, "upper_mark_eV": -2.8}, "Ce 4f": {"electrons_per_atom": 1.2, "centre_eV": -0.29, "lower_mark_eV": -3.2, "upper_mark_eV": 0.0}, "Ta 5d": {"electrons_per_atom": 2.3, "centre_eV": -5.72, "lower_mark_eV": -7.2, "upper_mark_eV": -3.9}, "O 2p": {"electrons_per_atom": 4.9, "centre_eV": -4.25, "lower_mark_eV": -6.7, "upper_mark_eV": -2.5}}, "shares_within_0.3_eV_of_the_valence_band_top_percent": {"Ce 4f": 97, "O 2p": 2, "Ta 5d": 1}, "shares_within_0.3_eV_of_the_conduction_band_bottom_percent": {"Ta 5d": 92, "O 2p": 6, "Ce 5d": 1, "the rest": 1}, "shares_of_the_highest_filled_state_percent": {"Ce 4f": 97, "O 2p": 2}, "shares_of_the_lowest_empty_state_percent": {"Ta 5d": 95, "O 2p": 3, "Ce 5d": 1}, "other_spins_edge_below_the_valence_band_top_eV": 1.85, "other_spins_edge_above_the_conduction_band_bottom_eV": 0.01, "top_and_bottom_have_opposite_spins": false}, "structure": {"cell": {"a": 12.591, "c": 3.918}, "sites": [["K", "4g", 0.1695, 0.6695, 0], ["Ce", "2a", 0, 0, 0], ["Ta", "2c", 0, 0.5, 0.5], ["Ta", "8j", 0.0766, 0.2139, 0.5], ["O", "2d", 0, 0.5, 0], ["O", "4h", 0.2835, 0.7835, 0.5], ["O", "8i", 0.0776, 0.1937, 0], ["O", "8j", 0.0019, 0.6573, 0.5], ["O", "8j", 0.0611, 0.8672, 0.5]], "relaxed_in": "r²SCAN+U (U = 1 eV on Ce)", "starting_structure": "a calculated one from the Materials Project"}, "ground_state": {"method": "r²SCAN+U", "program": "dft", "energy_above_hull_meV_per_atom": 0, "magnetic_order": "ferromagnetic", "kind_of_order_is_decided_in_this_method": false}, "notes_on_the_results": {"notes": ["The highest energy at which K 3p holds most of the states is −13.29 eV, and the next band begins 5.75 eV above that.", "The remaining notes are on the crystal's structure and ground state.", "The magnetic order is undecided, since the lowest states are too close to rank with confidence.", "The electrons with a U may settle in several states, and this is the lowest that a search found in this cell."]}, "run_times": {"this_property": ["r²SCAN+U single point with density of states (46 atoms, 63 k-points, 350-point k-mesh for the density of states, spin-polarised): 3.6 min on 16 vCPUs (AMD EPYC)."]}}